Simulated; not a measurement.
{"formula": "C10H12O4S", "space_group": "P2_1", "property": "orbital make-up of the electronic states", "method": {"name": "r²SCAN+rVV10, with Löwdin's projections of the states", "program": "our DFT code", "known_error": "In our tests on 61 crystals, our DFT code and VASP agreed within 0.05 eV on a centre and 1 point on a share nine times in ten, but another choice of orbitals often changes a share by 10 to 60% of itself, and typically moves a centre by 0.1 eV, or by 0.3 for an early metal's d and 0.7 for a metal's p."}, "notes": ["Our DFT code projects the states on free atoms' orbitals, made orthogonal by Löwdin's method, and our own script averages over energy, so counts and shares are approximate.", "A shell's centre is the mean energy of the middle 80% of its filled states, over all its element's atoms, and its marks are the means around their 10% and 90% points. Its count includes its share of the bonds, so a formally empty shell has one too.", "What a shell has below the lowest energy that is counted, as in the 2s bands of N, O and F, is left out, so its count can be short.", "Energies are from the valence-band top, and states are counted down to −12 eV. A shell may have gaps between its marks, so its centre is a mean and needn't be a level. Weight in a distant band can pull a mark far out, and the centre too.", "The shares of the highest filled and the lowest empty state are means over any states that are degenerate with them. Those within 0.3 eV can differ, since a flatter band nearby can outweigh that state.", "The rest of the states lies in shells that aren't named, such as most elements' outer s, or in no orbital, as between the atoms.", "The remaining notes are on the crystal's structure and ground state.", "In a crystal of molecules, the gap in r²SCAN+rVV10 was typically 35 to 45% narrower than by G₀W₀ in our tests."], "structure": {"cell": {"a": 8.658, "b": 5.634, "c": 11.131, "beta": 111.13}, "sites": [["C", "2a", -0.0004, 0, 0.116], ["C", "2a", 0.0903, 0.2206, 0.3586], ["C", "2a", 0.1011, 0.038, 0.4457], ["C", "2a", 0.1848, 0.0051, 0.153], ["C", "2a", 0.2051, 0.405, 0.3866], ["C", "2a", 0.2305, 0.0413, 0.5642], ["C", "2a", 0.3328, 0.4063, 0.5062], ["C", "2a", 0.3455, 0.2255, 0.5945], ["C", "2a", 0.4164, 0.2343, 0.1588], ["C", "2a", 0.4466, 0.4278, 0.077], ["H", "2a", 0.0092, 0.8976, 0.4212], ["H", "2a", 0.0389, 0.3248, 0.8644], ["H", "2a", 0.0644, 0.5473, 0.985], ["H", "2a", 0.1951, 0.5432, 0.3164], ["H", "2a", 0.2413, 0.8998, 0.6327], ["H", "2a", 0.3927, 0.5953, 0.0914], ["H", "2a", 0.3932, 0.3804, 0.9753], ["H", "2a", 0.4231, 0.5487, 0.5301], ["H", "2a", 0.4463, 0.2292, 0.6869], ["H", "2a", 0.4676, 0.0648, 0.1448], ["H", "2a", 0.4657, 0.2768, 0.2616], ["H", "2a", 0.4202, 0.9517, 0.8971], ["O", "2a", 0.0863, 0.9398, 0.8544], ["O", "2a", 0.2151, 0.6061, 0.7771], ["O", "2a", 0.2376, 0.2084, 0.1219], ["O", "2a", 0.273, 0.8411, 0.2073], ["S", "2a", 0.0712, 0.7099, 0.7932]], "relaxed_in": "r²SCAN+rVV10", "starting_structure": "a measured one from the Crystallography Open Database"}, "values": {"filled_shells": {"C 2p": {"electrons_per_atom": 2.9, "centre_eV": -3.98, "lower_mark_eV": -8.4, "upper_mark_eV": -0.5}, "H 1s": {"electrons_per_atom": 0.7, "centre_eV": -4.56, "lower_mark_eV": -9.1, "upper_mark_eV": -1.8}, "O 2p": {"electrons_per_atom": 4.6, "centre_eV": -2.93, "lower_mark_eV": -6.8, "upper_mark_eV": -0.6}, "S 3p": {"electrons_per_atom": 1.7, "centre_eV": -6.33, "lower_mark_eV": -9.8, "upper_mark_eV": -3.7}}, "shares_within_0.3_eV_of_the_valence_band_top_percent": {"C 2p": 69, "O 2p": 29, "H 1s": 1, "the rest": 1}, "shares_within_0.3_eV_of_the_conduction_band_bottom_percent": {"C 2p": 83, "S 3p": 4, "O 2p": 3, "H 1s": 1, "the rest": 9}, "shares_of_the_highest_filled_state_percent": {"C 2p": 97, "O 2p": 2, "the rest": 1}, "shares_of_the_lowest_empty_state_percent": {"C 2p": 83, "S 3p": 4, "O 2p": 3, "H 1s": 1, "the rest": 9}}, "ground_state": {"method": "r²SCAN+rVV10", "program": "our DFT code", "energy_above_hull_meV_per_atom": 203, "magnetic_order": "none"}, "notes_on_the_results": {"notes": ["The remaining notes are on the crystal's structure and ground state.", "Its volume ends 8% smaller than in the measured structure from which it began. The calculation leaves out thermal and zero-point expansion."]}, "run_times": {"this_property": ["Our DFT code, r²SCAN+rVV10 single point with density of states (54 atoms, 45 k-points, 420-point k-mesh for the density of states): 4.5 min on 16 vCPUs (AMD EPYC)."]}}